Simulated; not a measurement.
{"material": "amorphous SiO₂/largely crystalline HfO₂ with an oxide layer of 50% Po and 50% Y, at 3.6×10¹⁴ cations/cm²", "family": "thinner and thicker dipole layers between amorphous silica and largely crystalline hafnia", "design": {"dopant": "Y", "codopant": "Po", "share": 50, "cations": 4}, "added_cations_1e14_per_cm2": {"Po": 1.81, "Y": 1.81}, "method": "Learned potentials made this structure. NEP89 quenched the two films, and PET-MAD relaxed them, and then, with every mass set to 25 u, melted the middle of the stack at 5000 K, held it at 3200 K for 4.5 ps, cooled it to 1400 K in 9 ps and then to 100 K, and relaxed it. r²SCAN at 500 eV (PAW, Γ point, dipole correction) then relaxed it for up to 12 steps, towards 0.12 eV/Å. Atoms tagged 0 stayed where the potentials put them, and those tagged 2 moved as one body. The undoped stacks' and crystalline oxides' values were calculated beforehand in the DFT code, with the same PAW files. A threshold shift is the vacuum step of a blank, which is the same stack with a layer of HfO₂, less this stack's. The blank's layer has as many cations as this one. What HSE06 adds to the blank is taken from a blank with eight. No cell was tested for whether bonds still join the silica to the hafnia.", "check_against_measurements": "At this dose the method failed its check. With La, Al and Y, mean shifts from the blank were 0.165 V off, where predicting no shift gives 0.166, though the three came out in the measured order. From the stack with no layer, which wasn't the check's zero, they were 0.05 V off. The measured values were interpolated or scaled from other doses, and the other elements and quantities are unchecked at this one. No measured shift was compared for Po. Measured with Y alone, in other stacks: −0.14 V for 0.1 nm of its oxide, and −0.22 V for 0.7 nm (Zheng et al., IEEE Transactions on Electron Devices, 2022).", "limits": "There is no silicon channel, gate metal or fixed charge, and the layer was put at the interface by hand. The potentials have no explicit long-range electrostatics. PET-MAD's energies favour large dipoles more than r²SCAN's do, so it probably exaggerates differences between layers. The slab's free faces can set its gap. The melt's height is fixed by an assumed volume for each oxide, which the added thickness mostly repeats.", "note": "This is one small glass. Its step scatters from glass to glass by 0.6 to 1.2 V, depending on the layer, so only the mean of many is a prediction. A state's shares are as the DFT code divides it among the atoms, and another division would give other shares.", "zero_of_the_shifts": "The blank only adds HfO₂ to HfO₂, which should shift nothing, yet its vacuum step lies 0.21 ± 0.05 V from that of the stack with no layer, for an unknown cause. So the zero of these shifts is unsure by about that much, and those from the blank were mostly more negative than the measured ones.", "threshold_shift_of_all_cells_V": {"mean": -0.517, "standard_error": 0.073, "cells": 127, "mean_from_the_stack_with_no_layer": -0.297}, "r2SCAN": {"vacuum_step_hafnia_less_silica_eV": -0.203, "slab_gap_eV": 2.757, "highest_filled_state_shares": {"O": 0.94, "Si": 0.0, "Hf": 0.06, "Y": 0.0, "Po": 0.0}, "lowest_empty_state_shares": {"O": 0.47, "Si": 0.03, "Hf": 0.04, "Y": 0.01, "Po": 0.46}, "threshold_shift_V": -1.663, "largest_force_left_eV_per_angstrom": 0.227, "dopants": {"Po": {"effective_coordination_number": 3.43, "oxygen_bond_angstrom": 2.049, "share_of_its_oxygens_on_Si": 0.57, "share_of_its_oxygens_on_Hf": 0.29}, "Y": {"effective_coordination_number": 4.82, "oxygen_bond_angstrom": 2.264, "share_of_its_oxygens_on_Si": 0.22, "share_of_its_oxygens_on_Hf": 0.78}}, "Si_O_Si_bridges": 44, "oxygens_on_one_Si": 8, "O_O_bonds": 0}, "structure_from_the_learned_potentials": {"cell_angstrom": [10.5, 10.5, 28.0], "elements": "O Si O O Si Si O O O O O Si O Si O Si O O Si O O O O Si Si O Si O Si O Si O O O Si Si O O Si O O O Si O Si O Si Si Si O O O Si Si O O O Si O O O O O O O Si O O O O O O O O O Hf Hf O O O O O O O O Hf O O O O O O O Hf O O O O O O Hf Hf O O O O Hf O Hf Hf O O O Hf Hf O O O O Hf O O O Hf O Hf O O O Hf Hf Hf O Hf O Hf O Hf Hf Hf Hf O O Hf Y O O O O Po Y O Po O O", "tags": "10000011001001100010110110111100101010111001000100110000111000100000101021221112222212211222121221111221111112211112122111212222222222111122111111111111111", "positions_angstrom": [[8.241, 9.489, 9.655], [5.124, 1.172, 6.26], [5.323, 3.706, 8.598], [8.865, 1.651, 5.963], [7.66, 2.62, 6.482], [10.136, 1.412, 6.933], [7.299, 1.285, 12.336], [3.293, 0.511, 10.463], [8.237, 4.099, 6.23], [4.528, 6.225, 8.604], [9.979, 9.571, 11.653], [8.641, 9.618, 8.09], [7.549, 8.554, 5.238], [2.084, 1.34, 11.148], [2.439, 2.795, 11.713], [0.167, 6.698, 8.624], [8.772, 8.165, 7.388], [3.753, 8.69, 9.065], [2.775, 9.897, 9.388], [9.89, 0.076, 7.812], [0.578, 4.013, 10.229], [4.649, 1.148, 12.798], [0.75, 8.021, 7.828], [0.566, 8.474, 11.095], [10.469, 0.085, 12.84], [2.434, 0.303, 8.124], [7.05, 8.889, 10.602], [7.662, 8.032, 11.833], [2.02, 4.241, 11.015], [3.212, 4.431, 9.943], [5.025, 7.752, 8.649], [9.002, 6.321, 5.42], [5.878, 1.908, 10.355], [10.246, 2.674, 7.962], [8.532, 2.27, 12.093], [6.013, 2.256, 8.795], [9.79, 1.544, 12.788], [3.163, 4.462, 7.201], [10.351, 2.686, 9.646], [0.492, 10.301, 17.015], [5.977, 9.942, 11.156], [3.552, 1.296, 5.88], [1.809, 5.321, 6.898], [1.597, 0.429, 12.407], [9.44, 5.14, 6.448], [1.423, 5.681, 8.452], [2.34, 0.419, 6.514], [7.007, 4.272, 13.995], [8.935, 7.883, 5.78], [7.305, 10.165, 7.366], [1.464, 9.244, 10.022], [8.154, 3.656, 12.896], [4.047, 4.688, 8.593], [1.264, 8.144, 6.279], [5.156, 1.198, 7.898], [0.493, 4.634, 6.178], [6.226, 7.808, 9.713], [5.833, 0.969, 11.707], [8.947, 2.589, 10.523], [9.471, 5.82, 7.926], [0.996, 1.225, 6.108], [10.416, 8.448, 5.375], [1.453, 8.07, 12.389], [2.024, 6.709, 6.032], [6.22, 2.295, 5.77], [6.49, 9.203, 6.317], [7.465, 2.416, 8.086], [5.609, 8.139, 7.173], [10.374, 7.224, 10.175], [2.268, 9.375, 5.992], [0.827, 1.469, 10.117], [5.518, 10.246, 5.583], [4.55, 4.947, 22.712], [2.766, 0.752, 15.086], [7.034, 10.196, 20.944], [8.509, 3.196, 22.331], [1.77, 4.98, 17.222], [3.306, 4.779, 18.482], [1.861, 5.286, 12.177], [1.784, 3.193, 20.945], [4.552, 8.445, 22.708], [7.031, 3.197, 20.948], [9.757, 3.204, 20.744], [4.552, 1.446, 22.709], [2.879, 9.782, 17.587], [5.919, 4.947, 21.238], [4.51, 10.198, 20.751], [3.525, 2.789, 16.493], [8.53, 1.52, 19.139], [1.784, 6.693, 20.947], [2.11, 1.441, 22.759], [9.804, 1.448, 22.697], [8.672, 2.655, 16.893], [0.671, 4.943, 21.23], [0.272, 9.895, 14.21], [7.364, 8.447, 22.76], [2.109, 4.94, 22.76], [0.594, 1.413, 19.007], [5.792, 3.259, 14.279], [5.809, 1.466, 19.167], [1.967, 1.301, 17.242], [0.674, 8.442, 21.228], [4.506, 6.698, 20.753], [6.105, 3.24, 17.26], [8.539, 4.695, 18.672], [0.936, 3.142, 17.088], [7.215, 1.402, 17.537], [3.298, 1.534, 18.702], [4.562, 6.581, 18.624], [0.674, 1.442, 21.227], [7.365, 1.445, 22.758], [5.33, 8.429, 19.047], [2.408, 5.379, 15.29], [9.669, 10.358, 18.614], [4.566, 3.156, 18.499], [2.11, 8.444, 22.759], [5.425, 6.244, 16.819], [7.033, 6.696, 20.949], [1.787, 10.193, 20.942], [2.394, 9.554, 13.932], [2.952, 7.12, 17.498], [8.001, 6.882, 17.639], [9.803, 4.948, 22.704], [9.757, 3.072, 18.493], [9.804, 8.444, 22.7], [8.51, 6.694, 22.332], [4.504, 3.201, 20.754], [9.757, 6.697, 20.743], [7.362, 4.946, 22.762], [3.255, 3.192, 22.338], [8.511, 10.194, 22.329], [5.922, 1.445, 21.237], [9.76, 10.196, 20.743], [3.257, 10.192, 22.335], [0.174, 8.419, 18.956], [7.114, 5.081, 17.232], [8.166, 10.128, 17.468], [9.593, 6.483, 18.617], [3.256, 6.692, 22.338], [5.922, 8.446, 21.237], [4.606, 10.298, 18.503], [5.779, 4.989, 19.122], [0.537, 4.923, 19.04], [1.385, 8.459, 17.179], [3.945, 6.998, 15.392], [9.455, 6.29, 13.187], [1.836, 8.09, 15.229], [4.018, 8.509, 13.918], [6.536, 5.571, 13.055], [8.117, 6.045, 11.798], [1.005, 6.375, 13.78], [5.553, 0.323, 16.918], [3.82, 2.495, 14.424], [7.657, 4.843, 15.321], [0.38, 6.543, 17.003]]}, "structure_after_r2SCAN": {"cell_angstrom": [10.5, 10.5, 28.0], "elements": "O Si O O Si Si O O O O O Si O Si O Si O O Si O O O O Si Si O Si O Si O Si O O O Si Si O O Si O O O Si O Si O Si Si Si O O O Si Si O O O Si O O O O O O O Si O O O O O O O O O Hf Hf O O O O O O O O Hf O O O O O O O Hf O O O O O O Hf Hf O O O O Hf O Hf Hf O O O Hf Hf O O O O Hf O O O Hf O Hf O O O Hf Hf Hf O Hf O Hf O Hf Hf Hf Hf O O Hf Y O O O O Po Y O Po O O", "tags": "10000011001001100010110110111100101010111001000100110000111000100000101021221112222212211222121221111221111112211112122111212222222222111122111111111111111", "positions_angstrom": [[8.301, 9.447, 9.657], [5.124, 1.172, 6.26], [5.323, 3.706, 8.598], [8.865, 1.651, 5.963], [7.66, 2.62, 6.482], [10.136, 1.412, 6.933], [7.446, 1.076, 12.278], [3.388, 0.491, 10.422], [8.237, 4.099, 6.23], [4.528, 6.225, 8.604], [10.121, 9.417, 11.755], [8.641, 9.618, 8.09], [7.549, 8.554, 5.238], [2.184, 1.306, 11.126], [2.512, 2.759, 11.703], [0.167, 6.698, 8.624], [8.772, 8.165, 7.388], [3.753, 8.69, 9.065], [2.787, 9.894, 9.38], [9.89, 0.076, 7.812], [0.588, 3.948, 10.244], [4.788, 1.096, 12.702], [0.75, 8.021, 7.828], [0.71, 8.378, 11.124], [10.691, -0.07, 12.914], [2.434, 0.303, 8.124], [7.087, 8.83, 10.57], [7.693, 8.014, 11.826], [2.036, 4.194, 11.016], [3.209, 4.409, 9.929], [5.025, 7.752, 8.649], [9.002, 6.321, 5.42], [5.985, 1.92, 10.353], [10.246, 2.674, 7.962], [8.692, 2.046, 12.025], [6.013, 2.256, 8.795], [9.917, 1.358, 12.828], [3.163, 4.462, 7.201], [10.432, 2.601, 9.623], [1.26, 9.883, 16.756], [5.992, 9.904, 11.012], [3.552, 1.296, 5.88], [1.809, 5.321, 6.898], [1.757, 0.355, 12.365], [9.44, 5.14, 6.448], [1.423, 5.681, 8.452], [2.34, 0.419, 6.514], [7.294, 4.126, 13.802], [8.935, 7.883, 5.78], [7.305, 10.165, 7.366], [1.488, 9.23, 10.014], [8.278, 3.515, 12.595], [4.047, 4.688, 8.593], [1.264, 8.144, 6.279], [5.156, 1.198, 7.898], [0.493, 4.634, 6.178], [6.268, 7.761, 9.668], [5.966, 0.897, 11.636], [9.064, 2.3, 10.448], [9.471, 5.82, 7.926], [0.996, 1.225, 6.108], [10.416, 8.448, 5.375], [1.723, 7.948, 12.303], [2.024, 6.709, 6.032], [6.22, 2.295, 5.77], [6.49, 9.203, 6.317], [7.465, 2.416, 8.086], [5.609, 8.139, 7.173], [10.43, 7.179, 10.188], [2.268, 9.375, 5.992], [0.975, 1.438, 10.053], [5.518, 10.246, 5.583], [5.363, 4.52, 22.334], [3.2, 0.589, 14.881], [7.848, 9.768, 20.567], [9.323, 2.769, 21.954], [2.593, 4.553, 16.92], [4.085, 4.388, 18.228], [1.883, 5.215, 12.186], [2.598, 2.766, 20.568], [5.365, 8.018, 22.331], [7.845, 2.77, 20.571], [10.57, 2.777, 20.366], [5.366, 1.018, 22.331], [3.668, 9.354, 17.244], [6.733, 4.52, 20.861], [5.323, 9.771, 20.374], [4.177, 2.617, 16.266], [9.284, 1.116, 18.761], [2.598, 6.265, 20.57], [2.923, 1.014, 22.381], [10.618, 1.021, 22.32], [9.511, 2.104, 16.469], [1.484, 4.516, 20.853], [0.66, 9.681, 14.201], [8.177, 8.02, 22.382], [2.922, 4.513, 22.383], [1.361, 1.025, 18.666], [5.95, 3.286, 14.022], [6.606, 1.034, 18.783], [2.682, 0.908, 16.98], [1.487, 8.015, 20.851], [5.319, 6.271, 20.376], [6.889, 2.829, 16.914], [9.316, 4.271, 18.23], [1.671, 2.748, 16.719], [7.984, 0.96, 17.133], [4.111, 1.115, 18.338], [5.293, 6.193, 18.254], [1.488, 1.015, 20.85], [8.178, 1.018, 22.381], [6.11, 8.007, 18.659], [3.124, 5.028, 14.92], [10.394, 9.945, 18.276], [5.361, 2.748, 18.17], [2.923, 8.017, 22.382], [6.104, 5.904, 16.411], [7.847, 6.268, 20.572], [2.6, 9.766, 20.565], [2.823, 9.378, 13.705], [3.658, 6.669, 17.144], [8.768, 6.509, 17.286], [10.616, 4.521, 22.327], [10.51, 2.644, 18.092], [10.618, 8.017, 22.322], [9.324, 6.267, 21.955], [5.318, 2.774, 20.376], [10.57, 6.27, 20.366], [8.176, 4.518, 22.384], [4.068, 2.765, 21.96], [9.324, 9.767, 21.952], [6.735, 1.018, 20.86], [10.574, 9.769, 20.366], [4.07, 9.765, 21.957], [0.924, 7.965, 18.608], [7.799, 4.758, 16.932], [8.897, 9.654, 17.152], [10.367, 6.056, 18.232], [4.07, 6.265, 21.96], [6.736, 8.019, 20.859], [5.405, 9.882, 18.129], [6.567, 4.623, 18.723], [1.332, 4.532, 18.642], [2.157, 8.07, 16.942], [4.626, 6.716, 14.935], [9.712, 6.41, 13.127], [2.449, 7.83, 14.963], [4.464, 8.381, 13.57], [6.843, 5.578, 13.101], [8.346, 6.119, 11.815], [1.248, 6.247, 13.925], [6.311, -0.102, 16.521], [4.04, 2.488, 14.226], [8.253, 4.418, 15.024], [1.104, 6.109, 16.542]]}, "run_times": ["melt and quench of 2 cells with the learned potential PET-MAD, 64 runs (155 atoms): 2,011 to 4,575 s each on 4 vCPUs (AMD EPYC, Intel Xeon).", "r²SCAN relaxation, 128 runs (155 atoms): 317 to 1,698 s each on 16 vCPUs (AMD EPYC, Intel Xeon).", "HSE06 single point, 4 runs (155 atoms): 602 to 861 s each on 16 vCPUs (AMD EPYC)."]}